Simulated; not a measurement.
{"material": "amorphous BaTiO₃", "nominal_atomic_percent": {"Ba": 20.0, "O": 60.0, "Ti": 20.0}, "how_its_cells_were_made": "The learned potential PET-MAD-S 1.6 cooled 6 melts of about 100 atoms (starting temperature 3800 to 4300 K) at 83 to 94 K/ps, with its pressure corrected to DFT's, to 45% of their starting temperature, and then to 300 K in a few ps. VASP, in r²SCAN+rVV10 without spin, then relaxed each glass's atoms and volume at 0 K. Springs kept the hot anions from pairing. So fast a quench leaves more disorder than a real glass has, and the composition may really crystallise or unmix.", "cells": 6, "density": {"method": "The volume that VASP's r²SCAN+rVV10 gave after the learned potential's quench.", "known_error": "It was 4% from the measured density (root mean square) in 45 oxide glasses and dense films.", "g_per_cm3": 4.64}, "thermal_conductivity": {"method": "Calculated by the harmonic theory of Allen and Feldman, in r²SCAN+rVV10 without spin, by our plane-wave PAW DFT code. That relaxed each cell's atoms again at its volume, to 0.003 eV/Å, and found its force constants by perturbation theory, at 500 eV and Γ. They were interpolated to 4×4×4 wavevectors, with the long-ranged forces of the Born charges. A mode's diffusivity sums its couplings to the others by the heat flux, and we gave that sum's delta function a Gaussian's standard deviation of 0.88 to 0.93 meV, which is four spacings of the lower half of the modes. The modes have Bose–Einstein statistics, and the structure is frozen at every temperature. Anharmonicity, the long free paths of sound waves, any electrons' heat and a film's interfaces are left out.", "known_error": "It usually reads low, and it failed its check on films. For about 55 bulk oxide glasses at room temperature, it gave a median 0.8 of the measured value, and 0.65 to 1.1 for eight in ten. About a quarter of those were measured as diffusivities, which we multiplied by our own heat capacities. For 19 oxide and nitride films the median was 0.8 too, but that range was 0.5 to 1.6, and it predicted the changes between one laboratory's films no better than assuming none. In–Zn and In–Ga–Zn oxides read 0.45 to 0.75, and no oxide of Hf or Zr could be checked. Other temperatures are nearly unchecked, and the cold values can be much lower still, as Si₃N₄'s was at 100 K.", "numerical_tests": "In tests on three to fourteen oxide cells each, other k-points, a higher cutoff or HSE06 moved the value at 300 K by under 2%. Twice the atoms moved Al₂O₃'s by 2%, and SiO₂'s by −1 ± 8%. VASP's force constants, with our own sum, agreed within 3% in two cells.", "cautions": ["Some of these results are doubtful; see the notes after them."], "at_300_k_w_per_m_k": 0.517, "its_standard_error_over_the_cells": 0.005, "by_cell_at_300_k_w_per_m_k": {"1": 0.531, "2": 0.498, "3": 0.513, "4": 0.523, "5": 0.508, "6": 0.526}, "thermal_diffusivity_at_300_k_mm2_per_s": 0.264, "by_temperature_w_per_m_k": {"100 K": 0.316, "150 K": 0.394, "200 K": 0.448, "250 K": 0.488, "300 K": 0.517, "400 K": 0.554, "500 K": 0.576, "600 K": 0.59}, "notes_on_the_results": {"cautions": ["In cell 4, some interpolated modes away from Γ are imaginary, and are left out."]}}, "minimum_thermal_conductivity": {"method": "Cahill and Pohl's formula, for comparison, with the speeds of sound from Voigt's averages of VASP's r²SCAN+rVV10 elastic constants. For those a learned potential proposed how the ions follow a strain.", "known_error": "For about 75 oxides and nitrides, the value at 300 K was a median 1.0 times the measured one, and 0.7 to 1.6 for eight in ten. Such cells' Young's moduli average about a fifth under the measured ones, so the speeds are probably a tenth low.", "longitudinal_and_transverse_speeds_km_per_s": [4.25, 2.1], "at_300_k_w_per_m_k": 0.67, "at_high_temperature_w_per_m_k": 0.72}, "thermodynamics": {"method": "Our harmonic sums over the same r²SCAN+rVV10 modes of our DFT code, at constant volume.", "known_error": "They weren't checked against measurements. They leave out anharmonicity, expansion, the glass transition and the configurational entropy.", "heat_capacity_j_per_g_k": {"100 K": 0.212, "150 K": 0.291, "200 K": 0.348, "250 K": 0.39, "300 K": 0.421, "400 K": 0.46, "500 K": 0.483, "600 K": 0.497}, "vibrational_entropy_at_300_k_j_per_k_and_mole_of_atoms": 24.3, "zero_point_energy_mev_per_atom": 61.2}, "vibrations": {"method": "Our sums over the same harmonic r²SCAN+rVV10 modes and Allen–Feldman diffusivities of our DFT code, with the cells pooled. A participation ratio is 1 where all atoms share a mode's energy equally.", "known_error": "They weren't checked against measurements. In four cells of various glasses, VASP's wavenumbers agreed within about 5 cm⁻¹ (root mean square). So small a cell describes the lowest band poorly, and overstates a localised mode's participation ratio.", "columns": ["per cent of the modes", "their mean diffusivity in mm²/s", "per cent of the conductivity at 300 K", "their mean participation ratio at Γ", "per cent of the infrared intensity at Γ, by the Born charges of every cell"], "by_wavenumber_per_cm": {"0 to 50": [4.1, 0.606, 12.0, 0.17, 0.3], "50 to 100": [12.8, 0.398, 24.2, 0.22, 1.3], "100 to 150": [10.8, 0.296, 15.0, 0.34, 4.4], "150 to 200": [9.9, 0.216, 9.7, 0.41, 4.6], "200 to 250": [8.5, 0.186, 7.0, 0.38, 2.8], "250 to 300": [7.9, 0.194, 6.4, 0.34, 4.3], "300 to 350": [7.9, 0.216, 6.7, 0.34, 6.2], "350 to 400": [7.2, 0.219, 5.8, 0.33, 5.5], "400 to 450": [4.6, 0.147, 2.4, 0.23, 3.9], "450 to 500": [3.1, 0.106, 1.0, 0.16, 4.4], "500 to 550": [2.5, 0.125, 0.9, 0.13, 6.3], "550 to 600": [2.5, 0.145, 1.0, 0.14, 8.9], "600 to 650": [3.1, 0.18, 1.3, 0.16, 11.5], "650 to 700": [3.9, 0.239, 2.0, 0.21, 16.3], "700 to 750": [3.7, 0.323, 2.3, 0.23, 11.3], "750 to 800": [3.8, 0.23, 1.5, 0.19, 4.3], "800 to 850": [2.9, 0.19, 0.8, 0.14, 3.0], "850 to 900": [0.7, 0.1, 0.1, 0.06, 0.7], "900 to 950": [0.1, 0.002, 0.0, 0.05, 0.0]}}, "dielectric_response": {"method": "Perturbation theory in r²SCAN+rVV10 by our DFT code, on a shifted 2×2×2 mesh, with the ions' part from the harmonic modes at Γ. One soft mode can dominate that part in a cell, so these are medians over every cell.", "known_error": "These weren't themselves checked against measurements. In 356 oxide cells both constants were a median 2% above those of a method in VASP, whose static constant erred by about 25% against measured oxides. That one was 1.6 to 1.8 times too high for five of nine films with much La or Zr, and only 0.4 to 0.6 of the four highest measured constants, those of Nb₂O₅, SrTa₂O₆, LaLuO₃ and a bismuth borate.", "electronic_dielectric_constant": 3.68, "static_dielectric_constant": 15.7, "mean_born_charges_e": {"Ba": 2.79, "O": -2.22, "Ti": 3.9}}, "run_times": ["r²SCAN+rVV10 relaxation, perturbation theory with a field and Allen–Feldman sums in our DFT code, 6 runs (100 atoms): 757 to 886 s each on 16 vCPUs (AMD EPYC)."]}